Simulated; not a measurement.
{"formula": "Ni4Pd5", "space_group": "Immm", "property": "orbital make-up of the electronic states", "method": {"name": "r²SCAN, with Löwdin's projections of the states", "program": "our DFT code", "known_error": "In our tests on 61 crystals, our DFT code and VASP agreed within 0.05 eV on a centre and 1 point on a share nine times in ten, but another choice of orbitals often changes a share by 10 to 60% of itself, and typically moves a centre by 0.1 eV, or by 0.3 for an early metal's d and 0.7 for a metal's p."}, "notes": ["Our DFT code projects the states on free atoms' orbitals, made orthogonal by Löwdin's method, and our own script averages over energy, so counts and shares are approximate.", "A shell's centre is the mean energy of the middle 80% of its filled states, over all its element's atoms, and its marks are the means around their 10% and 90% points. Its count includes its share of the bonds, so a formally empty shell has one too.", "Energies are from the Fermi level, and states are counted down to −12 eV. A shell may have gaps between its marks, so its centre is a mean and needn't be a level. Weight in a distant band can pull a mark far out, and the centre too.", "Densities of states are of both spins, and are converged to about 5%, except beside narrow peaks and in dips. Those at the Fermi level are averaged over about 0.1 eV, so beside a steep edge they take in its tail.", "The rest of the states lies in shells that aren't named, such as most elements' outer s, or in no orbital, as between the atoms. Most metals' empty p shells aren't projected on, so their neighbours' counts and shares take in part of that weight.", "The remaining notes are on the crystal's structure and ground state.", "r²SCAN can give a metal moments that are too large, or that the real one lacks, and can choose the wrong order."], "values": {"filled_shells": {"Ni 3d": {"electrons_per_atom": 8.7, "centre_eV": -2.21, "lower_mark_eV": -4.2, "upper_mark_eV": -0.7}, "Pd 4d": {"electrons_per_atom": 9.3, "centre_eV": -3.08, "lower_mark_eV": -5.1, "upper_mark_eV": -1.0}}, "states_at_the_fermi_level_per_eV_per_atom": 0.96, "mean_states_per_eV_per_atom_in_ranges_from_the_fermi_level": {"−1.5 to 0 eV": 1.61, "−0.3 to 0 eV": 0.8, "0 to 0.3 eV": 0.94, "0 to 1.5 eV": 0.6}, "shares_at_the_fermi_level_percent": {"Ni 3d": 56, "Pd 4d": 33, "the rest": 11}, "states_at_the_fermi_level_per_eV_per_atom_of_its_element": {"Ni 3d": 1.2, "Pd 4d": 0.57}}, "structure": {"cell": {"a": 2.711, "b": 8.082, "c": 10.902}, "sites": [["Ni", "8l", 0, 0.3265, 0.3345], ["Pd", "2a", 0, 0, 0], ["Pd", "4g", 0, 0.331, 0], ["Pd", "4i", 0, 0, 0.3164]], "relaxed_in": "r²SCAN", "starting_structure": "a calculated one from the Alexandria database"}, "ground_state": {"method": "r²SCAN", "program": "our DFT code", "energy_above_hull_meV_per_atom": 30, "magnetic_order": "ferromagnetic"}, "notes_on_the_results": {"notes": ["Within 1.5 eV of the Fermi level the density of states, per eV and atom and averaged over about 0.1 eV, is highest (2.44) at −1.10 eV. Within 1.5 eV of the Fermi level it is lowest (0.25) at the upper end of that range."]}, "run_times": {"this_property": ["Our DFT code, r²SCAN single point with density of states (9 atoms, 14×14×14 k-mesh, 25×25×25 k-mesh for the density of states, spin-polarised): 5.4 min on 16 vCPUs (AMD EPYC)."]}}